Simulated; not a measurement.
{"formula": "Ba2Cu2O3", "space_group": "C2/m", "property": "refractive index and optical absorption", "method": {"name": "r²SCAN by independent particles, moved to HSE06's gap, without excitons, local fields, phonons or spin–orbit coupling", "program": "dft", "known_error": "In our tests on 54 crystals with direct gaps over 1.2 eV, it missed the refractive index measured below the gap by 3% on average, while Abbe numbers were about a quarter too high, and absorption near the edge was often only half the measured."}, "notes": ["The onsets share the error of HSE06's gap. In our tests on 80 compounds of Cu or Ag, HSE06 missed the measured gap by 0.35 eV on average, and was usually too narrow.", "The remaining notes are on the crystal's structure and ground state.", "r²SCAN binds monovalent Cu in oxides too weakly against divalent Cu and the metal, by about 0.1 eV for each Cu atom in our test against measurement. So it makes Cu₂O unstable against CuO and Cu, though the real one is stable.", "r²SCAN puts Cu's and Ag's filled d levels too high, so such a compound's gap is typically 0.8 to 1.5 eV too narrow, and can close."], "values": {"refractive_index_at_long_wavelengths": 1.97, "electronic_permittivity": 3.87, "refractive_index_at_589_nm": 2.04, "refractive_index_at_589_nm_by_polarisation": {"perpendicular to the ab plane": 2.02, "along b": 2.04, "along a": 2.06}, "birefringence_at_long_wavelengths": 0.032, "birefringence_at_589_nm": 0.041, "abbe_number": 17, "onset_of_direct_absorption_at_1_per_μm_eV": 3.7, "onset_above_band_gap_eV": 0.17, "onset_of_direct_absorption_at_10_per_μm_eV": 3.95, "direct_absorption_at_589_nm_per_μm": 0, "efficiency_of_an_ideal_solar_cell_0.5_μm_thick_by_direct_absorption_percent": 0.6}, "structure": {"cell": {"a": 13.338, "b": 4.073, "c": 5.584, "beta": 103.07}, "sites": [["Ba", "4i", 0.3659, 0, 0.7064], ["Cu", "4i", 0.0838, 0, 0.7864], ["O", "2a", 0, 0, 0], ["O", "4i", 0.17, 0, 0.59]], "relaxed_in": "r²SCAN", "starting_structure": "a calculated one from the Alexandria database"}, "ground_state": {"method": "r²SCAN", "program": "dft", "energy_above_hull_meV_per_atom": 41, "magnetic_order": "none"}, "notes_on_the_results": {"notes": ["Every transition is moved up by 1.26 eV, which makes the least direct gap 3.63 eV, as in HSE06. The band gap in HSE06 is 3.53 eV, and without phonons nothing is absorbed between the two.", "The transition across r²SCAN's least direct gap, at Γ, is weak: its Kane energy 2|p|²/m is 0.01 eV, as a mean over polarisations. The first transition at that point whose mean Kane energy is 1 eV or more lies 0.71 eV higher.", "The polarisations' onsets lie close together: their spread, from where one reaches 1 per μm to where all do, is 0.04 eV.", "Up to 11 eV, the mean ε₂, smoothed, has peaks of 6.1 at 5.1 eV, 4.0 at 6.8 eV and 3.2 at 8.6 eV."]}, "run_times": {"this_property": ["HSE06 single point with band energies (7 atoms, 72 k-points, bands at 5 k-points): 47 s on 16 vCPUs (AMD EPYC).", "r²SCAN single point with independent-particle optics, 2 runs (7 atoms, 135 k-points): 8 s (1 k-point for the optics, 23 empty bands) and 7.1 min (39 empty bands) on 4 vCPUs (AMD EPYC).", "Together these used 41 vCPU-minutes."]}}